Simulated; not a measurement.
{"molecule": "Ru(NMe2)3", "what": "How tris(dimethylamido)ruthenium ionises, takes up an electron and breaks into ions, in the gas", "formula": "C6H18N3Ru", "ligands": {"NMe2": "dimethylamido"}, "about": "Each species is calculated as one molecule in vacuum, in its lowest form found. Molecules are chosen to fill series, and some have never been made.", "series": ["The ions of M(NMe2)3, in the gas", "The ions of RuX3, in the gas", "The ions of Ru(NMe2)ₙ, in the gas", "Ions by the loss of NMe2 from M(NMe2)3, in the gas", "Ions by the loss of X from RuX3, in the gas", "Ions by the loss of NMe2 from Ru(NMe2)ₙ, in the gas"], "method": {"program": "PySCF 2.15.1, with density fitting. Our own code converges most of its orbitals, by direct minimisation, moves the atoms, and does some of its sums in a faster order.", "structures": "Relaxed in ωB97X-D3(BJ) and def2-TZVP (def2-SVP on C and H past 12 atoms), with core potentials beyond Kr, and with diffuse s and p functions for an anion. Differences of its forces gave the harmonic vibrations. Hirshfeld's charges and spins rest on spherical, spin-restricted Hartree–Fock atoms in their ground configurations, with fractional fillings.", "search": "A neutral's shapes, conformers and spins were searched with the learned potential OrbMol-v2, and then with DFT. Each ion was relaxed in its likely spins, first in def2-SVP, from the neutral's structure, from forms that the potential proposed and, with up to 8 atoms, from stretched and bent ones. NMe2⁺ also started with a hydrogen moved on to the radical's N, O or S. An ion is given in the lowest form that any start reached, even if its bonds changed. Other isomers weren't searched for, and may lie lower. For Ru(NMe2)2⁺, a low form with other bonds that the search had passed over was then tried in ωB97M-V. Whatever its spin, such a further form is given only if, with the shared terms, it's over 0.05 eV below the first in ωB97M-V, and below it in another functional too.", "energies": "Differences of single points on those structures, with all electrons and scalar relativity (X2C), in x2c-TZVPPall with diffuse s, p and d functions (on H, x2c-TZVPall with a diffuse s). Each electronic state is the lowest found in ωB97X-D3(BJ), and the other methods start from it. Open shells are unrestricted, and so is a singlet where that was found to lower it. The main method is ωB97M-V, whose VV10 term is added after convergence, and B2GP-PLYP is a double hybrid. Each species has the spin that is lowest in ωB97M-V, unless all three other functionals put another lower. PBE0, and r²SCAN more so, tend to spread a hole or an extra electron too widely, which makes such ions too stable. An anion counts only if it holds its electron, in ωB97M-V and at its own structure, since the energy of one that doesn't depends on the basis.", "shared_terms": "Every method's value includes the same spin–orbit shift, from two-component X2C with Boettger's screening, in a split-valence basis, with 30% exact and 70% non-collinear Slater exchange, whose spin part is scaled where a transition metal's spin would otherwise change. In tests that scaling itself lowered a state by up to 0.14 eV (2% of an ionisation energy), and which states had it isn't recorded. The shift can also miss much of a degenerate level's lowering, which matters most in small radicals of heavy metals. Adiabatic values and thresholds are for 0 K, with the same unscaled zero-point energies. Vertical ones have none. An affinity is positive where the anion lies below the neutral.", "neutrals_whose_search_was_refined_in_PBE0-D3(BJ)_in_dft": ["NMe2"]}, "checks_against_measurements": ["On 24 measured vertical ionisation energies of transition metals' compounds (d⁰ and d¹⁰ halides and oxides, metallocenes and two carbonyls), ωB97M-V is off by a mean of 0.22 eV (2.3%), which passes the limit of 5% that was set beforehand, as do its trends. It had no case like this one, so this counts as unchecked.", "On 23 measured adiabatic ionisation energies of transition metals' compounds (small oxides, carbonyls, Cp compounds and three monofluorides), ωB97M-V is off by a mean of 0.22 eV (2.9%), which passes the limit of 5% that was set beforehand, as do its trends. It had no case like this one, so this counts as unchecked.", "On 36 measured adiabatic electron affinities of transition metals' compounds (mostly oxides and carbonyls, with only two halides), ωB97M-V is off by a mean of 0.20 eV (9.8%), which passes the limit of 12% that was set beforehand, as do its trends. It had no case like this one, so this counts as unchecked.", "On 14 measured vertical detachment energies (two thirds of them of metal halides' closed-shell anions), ωB97M-V is off by a mean of 0.13 eV (2.7%), but that is too few to judge. It gave no value for 1 more. Its mean signed error is -2.0%, and its largest is 0.22 eV. Its differences between related molecules are 17% off, and 5 of the 5 that are clearly not zero have the right sign. The other methods' mean errors are PBE0-D3(BJ) 11.1% on 14, r²SCAN-D4 15.0% on 14, B2GP-PLYP-D3(BJ) 5.4% on 14, CCSD(T) 1.2% on 14.", "On 16 measured thresholds of dissociative ionisation (of halomethanes, three hydrides and three carbonyls), ωB97M-V is off by a mean of 0.25 eV (2.1%), which passes the limit of 3% that was set beforehand, as do its trends. It had no case like this one, so this counts as unchecked.", "Vertical affinities and the other thresholds have no check of their own."], "check_of_the_search": "120 of these molecules, of up to 25 atoms, were drawn at random and calculated again from other starts, with twice the search. Of 63 main-group ones, 59 kept their ionisation energies and adiabatic affinity within 0.05 eV (about 0.5% of an ionisation energy), and in 1 a value changed by over 0.2 eV or only one search found the ion. Of 57 with a transition metal, 54 kept their ionisation energies and adiabatic affinity within 0.05 eV (about 0.5% of an ionisation energy), and in none a value changed by over 0.2 eV or only one search found the ion.", "check_in_a_second_code": "Psi4 1.11 repeated ωB97M-V's single points for 56 small molecules drawn at random, from its own first guess and with no search for the electronic state. Of 99 adiabatic ionisation energies and affinities, 88 agree within 0.02 eV (about 0.2% of an ionisation energy, or 1% of an affinity), and 9 differ by over 0.1 eV. In 8 of those Psi4's total energies are the higher, as they would be if it stopped in a higher state. The median difference is 0.3 meV. ", "doubts": ["Some of these results are doubtful; see the notes after them."], "ionisation": {"vertical_ionisation_energy": {"eV": {"ωB97M-V": 7.12, "PBE0-D3(BJ)": 6.83, "r²SCAN-D4": 6.67, "B2GP-PLYP-D3(BJ)": 7.13}, "agreement": "They agree on its sign, and span 0.46 eV (6% of ωB97M-V's).", "of_which_eV": {"spin–orbit": 0.0}}, "adiabatic_ionisation_energy": {"eV": {"ωB97M-V": 6.46, "PBE0-D3(BJ)": 6.33, "r²SCAN-D4": 6.08, "B2GP-PLYP-D3(BJ)": 5.93}, "agreement": "They agree on its sign, and span 0.53 eV (8% of ωB97M-V's).", "of_which_eV": {"zero-point": 0.07, "spin–orbit": 0.0}}, "the_ion's_relaxation_from_the_neutral's_structure_in_ωB97M-V_eV": -0.74, "the_orbital_that_is_emptied_in_ωB97M-V": {"percent_on": {"N 2p": 80, "H 1s": 17}, "rms_radius_Å": 2.5, "note": "One of the two states is a broken-symmetry singlet, which can make this orbital too local.", "without_that_electron_it_is_a": "singlet"}}, "attachment": {"vertical_electron_affinity": {"eV": {"ωB97M-V": 0.45, "PBE0-D3(BJ)": 0.39, "r²SCAN-D4": 0.42, "B2GP-PLYP-D3(BJ)": 0.55}, "agreement": "They agree on its sign, and span 0.16 eV (36% of ωB97M-V's).", "of_which_eV": {"spin–orbit": -0.01}}, "adiabatic_electron_affinity": {"eV": {"ωB97M-V": 0.62, "PBE0-D3(BJ)": 0.54, "r²SCAN-D4": 0.58, "B2GP-PLYP-D3(BJ)": 0.67}, "agreement": "They agree on its sign, and span 0.13 eV (21% of ωB97M-V's).", "of_which_eV": {"zero-point": 0.1, "spin–orbit": -0.01}}, "anion's_vertical_detachment_energy": {"eV": {"ωB97M-V": 0.58, "PBE0-D3(BJ)": 0.49, "r²SCAN-D4": 0.51, "B2GP-PLYP-D3(BJ)": 0.63}, "agreement": "They agree on its sign, and span 0.14 eV (24% of ωB97M-V's).", "of_which_eV": {"spin–orbit": -0.01}}, "the_ion's_relaxation_from_the_neutral's_structure_in_ωB97M-V_eV": -0.07, "the_extra_electron's_orbital_in_the_relaxed_anion_in_ωB97M-V": {"percent_on": {"Ru 4d": 66, "Ru 5s": 25}, "rms_radius_Å": 1.7, "without_that_electron_it_is_a": "doublet"}}, "breaking": {"a_threshold_is": "The least energy that an electron has to bring, for two parts at rest in their lowest forms. An ion can appear later than that, since no barrier or rate of breaking is calculated, and attachment happens only at the molecule's resonances, which aren't calculated either. A negative threshold means that the step gives out energy. To break a bond into neutrals or an ion pair, an electron usually has to excite the molecule first, which can take several eV more than the energy given. Only the breaks that are listed were calculated, and another, such as one within a ligand or the loss of H2 or HX, may need less.", "breaks": [{"parts": [{"species": "Ru(NMe2)2", "name": "bis(dimethylamido)ruthenium", "spins": {"Ru(NMe2)2": "triplet", "Ru(NMe2)2⁺": "doublet", "Ru(NMe2)2⁻": "quartet"}, "in_ωB97M-V_eV": {"adiabatic ionisation energy": 6.4, "adiabatic electron affinity": 0.98}}, {"species": "NMe2", "name": "dimethylaminyl radical", "spins": {"NMe2": "doublet", "NMe2⁺": "singlet", "NMe2⁻": "singlet"}, "in_ωB97M-V_eV": {"adiabatic ionisation energy, to NMe2⁺ (rearranged)": 5.76, "adiabatic electron affinity": 0.47}, "notes": ["NMe2⁺ has 1 stretched or broken C–H bond (1.97 Å) and 1 new N–H contact at a bonding distance (1.02 Å).", "In the search's def2-SVP, the lowest form with the neutral's bonds is a triplet 3.2 eV higher, which may not be a minimum."]}], "thresholds": [{"bond dissociation energy at 0 K": "Ru(NMe2)3 → Ru(NMe2)2 + NMe2", "eV": {"ωB97M-V": 2.96, "PBE0-D3(BJ)": 2.98, "r²SCAN-D4": 2.96, "B2GP-PLYP-D3(BJ)": 3.18}, "agreement": "They agree on its sign, and span 0.22 eV (7% of ωB97M-V's).", "of_which_eV": {"zero-point": -0.12, "spin–orbit": -0.01}}, {"dissociative ionisation": "e⁻ + Ru(NMe2)3 → Ru(NMe2)2⁺ + NMe2 + 2 e⁻", "eV": {"ωB97M-V": 9.36, "PBE0-D3(BJ)": 9.27, "r²SCAN-D4": 9.17, "B2GP-PLYP-D3(BJ)": 9.42}, "agreement": "They agree on its sign, and span 0.25 eV (3% of ωB97M-V's).", "of_which_eV": {"zero-point": -0.09, "spin–orbit": 0.0}, "dissociation_energy_of_Ru(NMe2)3⁺_into_these_in_ωB97M-V_eV": 2.9}, {"dissociative ionisation": "e⁻ + Ru(NMe2)3 → Ru(NMe2)2 + NMe2⁺ (rearranged) + 2 e⁻", "eV": {"ωB97M-V": 8.71, "PBE0-D3(BJ)": 8.87, "r²SCAN-D4": 8.95, "B2GP-PLYP-D3(BJ)": 8.91}, "agreement": "They agree on its sign, and span 0.24 eV (3% of ωB97M-V's).", "of_which_eV": {"zero-point": 0.03, "spin–orbit": -0.01}, "dissociation_energy_of_Ru(NMe2)3⁺_into_these_in_ωB97M-V_eV": 2.25}, {"dissociative attachment": "e⁻ + Ru(NMe2)3 → Ru(NMe2)2⁻ + NMe2", "eV": {"ωB97M-V": 1.98, "PBE0-D3(BJ)": 2.17, "r²SCAN-D4": 2.16, "B2GP-PLYP-D3(BJ)": 2.33}, "agreement": "They agree on its sign, and span 0.35 eV (18% of ωB97M-V's).", "of_which_eV": {"zero-point": -0.23, "spin–orbit": -0.03}, "dissociation_energy_of_Ru(NMe2)3⁻_into_these_in_ωB97M-V_eV": 2.59}, {"dissociative attachment": "e⁻ + Ru(NMe2)3 → Ru(NMe2)2 + NMe2⁻", "eV": {"ωB97M-V": 2.49, "PBE0-D3(BJ)": 2.59, "r²SCAN-D4": 2.56, "B2GP-PLYP-D3(BJ)": 2.72}, "agreement": "They agree on its sign, and span 0.23 eV (9% of ωB97M-V's).", "of_which_eV": {"zero-point": -0.2, "spin–orbit": -0.01}, "dissociation_energy_of_Ru(NMe2)3⁻_into_these_in_ωB97M-V_eV": 3.11}, {"ion pair": "e⁻ + Ru(NMe2)3 → Ru(NMe2)2⁻ + NMe2⁺ (rearranged) + e⁻", "eV": {"ωB97M-V": 7.73, "PBE0-D3(BJ)": 8.06, "r²SCAN-D4": 8.15, "B2GP-PLYP-D3(BJ)": 8.07}, "agreement": "They agree on its sign, and span 0.42 eV (5% of ωB97M-V's).", "of_which_eV": {"zero-point": -0.08, "spin–orbit": -0.03}}]}], "notes": ["In ωB97M-V the lowest dissociative ionisation here is e⁻ + Ru(NMe2)3 → Ru(NMe2)2 + NMe2⁺ (rearranged) + 2 e⁻, at 8.71 eV. It's the lowest in the other methods too.", "Of the thresholds given, the lowest whose ion keeps its own bonds is e⁻ + Ru(NMe2)3 → Ru(NMe2)2⁺ + NMe2 + 2 e⁻, at 9.36 eV.", "In ωB97M-V the lowest dissociative attachment here is e⁻ + Ru(NMe2)3 → Ru(NMe2)2⁻ + NMe2, at 1.98 eV. It's the lowest in the other methods too."]}, "structures": [{"species": "Ru(NMe2)3", "spin": "doublet", "⟨S²⟩_in_ωB97M-V": 0.75, "spins_relaxed": ["doublet", "quartet", "sextet"], "starts_relaxed": {"by the learned potential": 46, "by DFT": 4}, "in_ωB97X-D3(BJ)": {"parts": [{"part": "Ru", "count": 1, "Hirshfeld_charge_e": 0.46, "Hirshfeld_spin": 0.9}, {"part": "NMe2", "count": 3, "distances_Å": {"Ru–N": 1.867}, "Hirshfeld_charge_e": -0.15, "Hirshfeld_spin": 0.04}], "angles_degrees": {"N–Ru–N": [120]}, "zero_point_energy_eV": 6.705, "atoms_Å": "Ru 0.000 0.000 0.000; C -1.593 -2.163 -1.156; N -1.439 -1.185 -0.099; C -2.510 -1.217 0.876; H -1.616 -3.196 -0.757; H -2.530 -2.004 -1.725; H -0.752 -2.092 -1.863; H -2.339 -0.454 1.651; H -2.576 -2.202 1.377; H -3.494 -1.012 0.408; C 2.663 -1.168 0.305; N 1.547 -0.485 0.926; C 1.748 -0.215 2.334; H 3.595 -0.573 0.374; H 2.857 -2.149 0.781; H 2.453 -1.344 -0.762; H 2.633 0.429 2.504; H 1.898 -1.149 2.912; H 0.868 0.302 2.750; C -0.615 2.853 -0.167; N -0.108 1.670 -0.829; C 0.306 1.906 -2.196; H 0.147 3.656 -0.122; H -1.502 3.264 -0.689; H -0.912 2.612 0.866; H -0.534 2.272 -2.819; H 1.116 2.660 -2.253; H 0.680 0.973 -2.646"}}, {"species": "Ru(NMe2)3⁺", "spin": "singlet", "spins_relaxed": ["singlet", "triplet", "quintet"], "electronic_energies_of_other_low_spins_over_this_one_eV": {"triplet": {"ωB97M-V": 0.22, "PBE0-D3(BJ)": 0.14, "r²SCAN-D4": 0.2, "B2GP-PLYP-D3(BJ)": 0.58}}, "starts_relaxed": {"by the learned potential": 72, "by DFT": 7}, "in_ωB97X-D3(BJ)": {"parts": [{"part": "Ru", "count": 1, "Hirshfeld_charge_e": 0.56}, {"part": "NMe2", "count": 2, "distances_Å": {"Ru–N": 1.813}, "Hirshfeld_charge_e": 0.14}, {"part": "NMe2", "count": 1, "distances_Å": {"Ru–N": 1.826}, "Hirshfeld_charge_e": 0.17}], "angles_degrees": {"N–Ru–N": [112, 113]}, "zero_point_energy_eV": 6.779, "atoms_Å": "Ru 0.000 0.000 0.000; C 0.841 -1.984 1.996; N 0.669 -0.605 1.573; C 0.630 0.380 2.652; H 0.841 -2.646 1.120; H 1.801 -2.093 2.526; H 0.031 -2.288 2.681; H 1.629 0.493 3.102; H 0.346 1.371 2.253; H -0.089 0.087 3.436; C -2.628 -1.282 -0.283; N -1.809 -0.103 -0.057; C -2.487 1.013 0.599; H -2.030 -2.065 -0.766; H -3.032 -1.667 0.669; H -3.476 -1.025 -0.939; H -3.013 0.683 1.511; H -3.213 1.476 -0.089; H -1.756 1.798 0.867; C 0.088 -1.028 -2.703; N 0.792 -0.783 -1.447; C 2.100 -1.429 -1.381; H -0.893 -0.539 -2.698; H 0.681 -0.623 -3.539; H -0.038 -2.114 -2.858; H 2.581 -1.232 -0.416; H 1.992 -2.518 -1.527; H 2.743 -1.033 -2.183"}}, {"species": "Ru(NMe2)3⁻", "spin": "singlet", "spins_relaxed": ["singlet", "triplet"], "electronic_energies_of_other_low_spins_over_this_one_eV": {"triplet": {"ωB97M-V": 0.52, "PBE0-D3(BJ)": 0.61, "r²SCAN-D4": 0.67, "B2GP-PLYP-D3(BJ)": 0.9}}, "starts_relaxed": {"by the learned potential": 60, "by DFT": 5}, "in_ωB97X-D3(BJ)": {"parts": [{"part": "Ru", "count": 1, "Hirshfeld_charge_e": 0.2}, {"part": "NMe2", "count": 3, "distances_Å": {"Ru–N": 1.893}, "Hirshfeld_charge_e": -0.4}], "angles_degrees": {"N–Ru–N": [120]}, "zero_point_energy_eV": 6.608, "atoms_Å": "Ru 0.000 0.000 0.000; C -1.631 -2.192 -1.134; N -1.459 -1.202 -0.097; C -2.541 -1.246 0.858; H -1.666 -3.227 -0.721; H -2.580 -2.043 -1.700; H -0.795 -2.136 -1.846; H -2.386 -0.483 1.634; H -2.617 -2.240 1.358; H -3.530 -1.056 0.377; C 2.693 -1.170 0.344; N 1.568 -0.488 0.940; C 1.793 -0.226 2.342; H 3.633 -0.574 0.424; H 2.897 -2.150 0.837; H 2.495 -1.357 -0.721; H 2.693 0.412 2.508; H 1.958 -1.165 2.921; H 0.923 0.291 2.769; C -0.612 2.885 -0.207; N -0.109 1.691 -0.844; C 0.295 1.949 -2.205; H 0.154 3.696 -0.177; H -1.496 3.304 -0.743; H -0.913 2.660 0.826; H -0.550 2.327 -2.828; H 1.100 2.719 -2.263; H 0.672 1.025 -2.665"}}], "notes_on_the_results": {"doubts": ["ωB97M-V lies 0.33 eV outside the other functionals' range for e⁻ + Ru(NMe2)3 → Ru(NMe2)2⁻ + NMe2⁺ (rearranged) + e⁻, so the main value is unsure. In smaller compounds of transition metals where it did so, CCSD(T) usually lay towards the others.", "In the reference determinant of B2GP-PLYP-D3(BJ), Ru(NMe2)2⁺ is a mixture of spins (⟨S²⟩ is 0.95, against 0.75 for a pure doublet), which makes B2GP-PLYP-D3(BJ) less sure.", "The methods disagree on the spin of Ru(NMe2)2⁻: the doublet is lower in B2GP-PLYP-D3(BJ), by up to 0.06 eV. The relaxed Ru(NMe2)2⁻ is taken as the quartet in every method.", "In ωB97M-V, Ru(NMe2)3⁺ at the neutral's structure is a mixture of spins (⟨S²⟩ is 1.13, against 0.00 for a pure singlet), and no energy is corrected for that."]}, "run_times": ["search over shapes, conformers and spins, with the learned potential OrbMol-v2, 2 runs (19 to 28 atoms): 112 to 150 s each on 4 vCPUs (AMD EPYC).", "ωB97X-D3(BJ) relaxations of a neutral species, with its vibrations, and its single points in four functionals and with spin–orbit coupling, and its ions at that structure, its Hartree–Fock orbitals and its dipole in small fields, in PySCF (28 atoms): 3,695 s on 16 vCPUs (AMD EPYC).", "search over the ions' shapes, conformers and spins, with the learned potential OrbMol-v2, 3 runs (9 to 28 atoms): 78 to 568 s each on 4 vCPUs (AMD EPYC, Intel Xeon).", "ωB97X-D3(BJ) relaxations of a cation, with its vibrations, and its single points in four functionals and with spin–orbit coupling, in PySCF (28 atoms): 2,870 s on 16 vCPUs (AMD EPYC).", "ωB97X-D3(BJ) relaxations of an anion, with its vibrations, and its single points in four functionals and with spin–orbit coupling, in PySCF (28 atoms): 2,249 s on 16 vCPUs (AMD EPYC).", "ωB97X-D3(BJ) relaxations of a neutral species, with its vibrations, and its single points in four functionals and with spin–orbit coupling, and its ions at that structure, its Hartree–Fock orbitals and its dipole in small fields, in PySCF (19 atoms): 2,521 s on 8 vCPUs (Intel Xeon).", "ωB97X-D3(BJ) relaxations of a cation, with its vibrations, and its single points in four functionals and with spin–orbit coupling, in PySCF, 2 runs (19 atoms): 486 to 2,249 s each on 8 vCPUs (AMD EPYC).", "ωB97X-D3(BJ) relaxations of an anion, with its vibrations, and its single points in four functionals and with spin–orbit coupling, in PySCF (19 atoms): 2,027 s on 8 vCPUs (AMD EPYC).", "ωB97X-D3(BJ) relaxations of a neutral species, with its vibrations, and its single points in four functionals and with spin–orbit coupling, and its ions at that structure, its Hartree–Fock orbitals and its dipole in small fields, in PySCF (9 atoms): 333 s on 4 vCPUs (AMD EPYC).", "ωB97X-D3(BJ) relaxations of a cation, with its vibrations, and its single points in four functionals and with spin–orbit coupling, in PySCF (9 atoms): 185 s on 4 vCPUs (Intel Xeon).", "ωB97X-D3(BJ) relaxations of an anion, with its vibrations, and its single points in four functionals and with spin–orbit coupling, in PySCF (9 atoms): 236 s on 4 vCPUs (AMD EPYC).", "a repeat of two charges' ωB97M-V single points, for the orbital between them, in PySCF (28 atoms): 497 s on 16 vCPUs (AMD EPYC)."]}